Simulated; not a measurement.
{"series": "SiH2Br*, on the clean faces of conductors", "what_changes": "the face", "about": "These values are gathered from the members' own records, and the series may have further members that aren't given here. A pair of members is compared in the methods that have both. The methods disagree on it if two put it in opposite orders, each by more than any stated margin, and it's otherwise too close to tell if one is within that margin. Signs are counted likewise. A percentage is null where the mean size is within the margin. Agreement between methods doesn't show that they're right.", "quantities": [{"quantity": "the energy of SiH4(g) + HBr(g) → SiH2Br* + 1.5 H2(g), in eV", "methods_and_checks": ["Plane-wave PAW DFT. rev-vdW-DF2 made the structures and vibrations, from starts that learned potentials proposed, and r²SCAN+rVV10, optB88-vdW and RPBE are single points on those structures. optB88-vdW is close kin to rev-vdW-DF2, so their agreement shows little, and RPBE has no dispersion, so it binds large fragments too weakly. A star marks what is adsorbed. Each fragment is alone in its cell on a clean face, where a film that grows is crowded and rough. Energies are electronic, with no zero-point energy unless they say so. Against 9 binding energies of H, O and small molecules on Ru, Rh and Ir, derived from measurements, the mean absolute error was 0.33 eV (29% of the mean size) in rev-vdW-DF2, 0.49 (43%) in r²SCAN+rVV10, 0.33 (29%) in optB88-vdW and 0.29 (25%) in RPBE. In rev-vdW-DF2, all of them were too strong. RPBE's error is mostly that of NH₃ and two alkanes, which it binds too weakly or not at all. In rev-vdW-DF2, 7 differences between them of over 0.2 eV (0.61 on average) were 25% off, and 100% had the right sign. So rev-vdW-DF2 missed our pass mark (0.2 eV and 25%, with differences under 50% off and 85% right in sign). Trends between faces are barely tested. No measured case had a halogen, a precursor or a large ligand, or was on Mo or a compound."], "members": [{"member": "C49-TiSi₂(021)", "rev-vdW-DF2": -1.77, "r²SCAN+rVV10": -1.87, "optB88-vdW": -1.76, "RPBE": -1.05}, {"member": "C54-TiSi₂(111)", "rev-vdW-DF2": -1.43, "r²SCAN+rVV10": -1.4, "optB88-vdW": -1.41, "RPBE": -0.76}, {"member": "C54-TiSi₂(131)", "rev-vdW-DF2": -2.51, "r²SCAN+rVV10": -2.51, "optB88-vdW": -2.47, "RPBE": -1.61}, {"member": "HfSi(210)", "rev-vdW-DF2": -2.23, "r²SCAN+rVV10": -2.26, "optB88-vdW": -2.21, "RPBE": -1.37}, {"member": "Mo(110)", "note": "In DFT 2 of its 3 starts didn't stay whole, and the lowest of those became SiBr* + 2 H*, so this minimum may be a high and short-lived one, whose energy is no guide to how strongly the face binds it.", "rev-vdW-DF2": -2.99, "r²SCAN+rVV10": -3.27, "optB88-vdW": -2.88, "RPBE": -2.34}, {"member": "Mo(111)", "note": "In DFT 1 of its 2 starts didn't stay whole, and the lowest of those became SiH2* + Br*, so this minimum may be a high and short-lived one, whose energy is no guide to how strongly the face binds it.", "rev-vdW-DF2": -2.95, "r²SCAN+rVV10": -3.21, "optB88-vdW": -2.93, "RPBE": -2.21}, {"member": "Mo(321)", "rev-vdW-DF2": -3.28, "r²SCAN+rVV10": -3.55, "optB88-vdW": -3.12, "RPBE": -2.38}, {"member": "Mo₃Si(110)", "rev-vdW-DF2": -2.06, "r²SCAN+rVV10": -2.1, "optB88-vdW": -2.0, "RPBE": -1.4}, {"member": "NbSi₂(10-12)", "note": "In DFT 1 of its 5 starts didn't stay whole, and the lowest of those became SiH2* + Br*, so this minimum may be a high and short-lived one, whose energy is no guide to how strongly the face binds it.", "rev-vdW-DF2": -1.84, "r²SCAN+rVV10": -1.9, "optB88-vdW": -1.65, "RPBE": -1.06}, {"member": "ScSi(010)", "note": "It is 0.57 eV higher in rev-vdW-DF2 in the lowest pose found with no bond past the usual limit. In DFT 3 of its 7 starts didn't stay whole, and the lowest of those became SiH2* + Br*, so this minimum may be a high and short-lived one, whose energy is no guide to how strongly the face binds it.", "rev-vdW-DF2": -2.73, "r²SCAN+rVV10": -2.79, "optB88-vdW": -2.78, "RPBE": -1.92}, {"member": "TaSi₂(10-12)", "rev-vdW-DF2": -1.82, "r²SCAN+rVV10": -1.92, "optB88-vdW": -1.63, "RPBE": -1.03}, {"member": "TiSi(210)", "rev-vdW-DF2": -2.08, "r²SCAN+rVV10": -2.07, "optB88-vdW": -2.04, "RPBE": -1.19}, {"member": "W(110)", "rev-vdW-DF2": -3.18, "r²SCAN+rVV10": -3.58, "optB88-vdW": -3.03, "RPBE": -2.55}, {"member": "ZrSi₂(021)", "rev-vdW-DF2": -1.95, "r²SCAN+rVV10": -2.07, "optB88-vdW": -1.95, "RPBE": -1.26}, {"member": "hexagonal MoSi₂(10-11)", "note": "In DFT 4 of its 6 starts didn't stay whole, and the lowest of those became SiH* + Br* + H*, so this minimum may be a high and short-lived one, whose energy is no guide to how strongly the face binds it.", "rev-vdW-DF2": -1.54, "r²SCAN+rVV10": -1.57, "optB88-vdW": -1.49, "RPBE": -0.72}, {"member": "tetragonal MoSi₂(110)", "note": "In DFT 1 of its 5 starts didn't stay whole, and the lowest of those became SiH2* + Br*, so this minimum may be a high and short-lived one, whose energy is no guide to how strongly the face binds it.", "rev-vdW-DF2": -2.18, "r²SCAN+rVV10": -2.18, "optB88-vdW": -2.17, "RPBE": -1.34}, {"member": "tetragonal MoSi₂(112)", "note": "In DFT 1 of its 6 starts didn't stay whole, and the lowest of those became SiH2* + Br*, so this minimum may be a high and short-lived one, whose energy is no guide to how strongly the face binds it.", "rev-vdW-DF2": -1.7, "r²SCAN+rVV10": -1.81, "optB88-vdW": -1.77, "RPBE": -1.17}, {"member": "tetragonal WSi₂(112)", "rev-vdW-DF2": -1.74, "r²SCAN+rVV10": -1.85, "optB88-vdW": -1.8, "RPBE": -1.21}], "agreement": {"margin": 0.05, "all methods but RPBE": {"on_each_member's_sign": {"agree": 18, "disagree": 0}, "on_each_pair's_order": {"agree": 137, "disagree": 5, "too_close_to_tell": 11}}, "all methods": {"on_each_member's_sign": {"agree": 18, "disagree": 0}, "on_each_pair's_order": {"agree": 130, "disagree": 9, "too_close_to_tell": 14}}, "r²SCAN+rVV10 against rev-vdW-DF2": {"on_each_member's_sign": {"agree": 18, "disagree": 0}, "on_each_pair's_order": {"agree": 141, "disagree": 0, "too_close_to_tell": 12}, "mean_difference": -0.107, "mean_absolute_difference_as_percent_of_the_mean_size": 5.0, "mean_absolute_difference_in_changes_between_members_as_percent_of_their_mean_size": 19.5}, "optB88-vdW against rev-vdW-DF2": {"on_each_member's_sign": {"agree": 18, "disagree": 0}, "on_each_pair's_order": {"agree": 139, "disagree": 5, "too_close_to_tell": 9}, "mean_difference": 0.0494, "mean_absolute_difference_as_percent_of_the_mean_size": 3.1, "mean_absolute_difference_in_changes_between_members_as_percent_of_their_mean_size": 13.7}, "RPBE against rev-vdW-DF2": {"on_each_member's_sign": {"agree": 18, "disagree": 0}, "on_each_pair's_order": {"agree": 131, "disagree": 8, "too_close_to_tell": 14}, "mean_difference": 0.745, "mean_absolute_difference_as_percent_of_the_mean_size": 33.5, "mean_absolute_difference_in_changes_between_members_as_percent_of_their_mean_size": 20.6}}}]}